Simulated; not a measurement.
{"formula": "Au4Ge", "space_group": "Cmmm", "property": "plasma frequency and Fermi velocity", "method": {"name": "r²SCAN", "program": "The DFT code and BoltzTraP2 26.3.1", "known_error": "In our tests on 28 metals, its plasma frequencies missed the measured ones by 13% in the median and were mostly too high, most of all in the magnets Fe and FeSn, at 1.7 and 2.6 times the measured."}, "notes": ["BoltzTraP2 interpolated the bands from 963 irreducible k-points. The sums over the Fermi surface are at 300 K, without spin–orbit coupling. The plasma frequency is Drude's, unscreened. All electrons are taken to have one mean free path λ, which isn't calculated. Correlations that make electrons heavier are left out."], "values": {"plasma_frequency_eV": 7.48, "rms_fermi_velocity_1e5_m_per_s": 10.9, "resistivity_times_mean_free_path_1e-16_ohm_m2": 10.0, "lowest_plasma_frequency_eV": 7.19, "highest_plasma_frequency_eV": 7.69, "resistivity_times_mean_free_path_along_best_axis_1e-16_ohm_m2": 9.73, "resistivity_times_mean_free_path_along_worst_axis_1e-16_ohm_m2": 10.5}, "structure": {"cell": {"a": 4.335, "b": 9.855, "c": 4.344}, "sites": [["Au", "4i", 0, 0.3495, 0], ["Au", "4j", 0, 0.1499, 0.5], ["Ge", "2a", 0, 0, 0]], "relaxed_in": "r²SCAN", "starting_structure": "a calculated one from the Alexandria database"}, "ground_state": {"method": "r²SCAN", "program": "dft", "energy_above_hull_meV_per_atom": 93, "magnetic_order": "none"}, "notes_on_the_results": {"notes": ["The plasma frequency is 7.69 eV along c, 7.55 along a and 7.19 along b, with a root mean square of 7.48. On their own k-mesh, these sums have 0.34 states per eV and atom at the Fermi level.", "The resistivity times λ is 9.73 × 10⁻¹⁶ Ω m² along a, 9.85 along c and 10.5 along b, with a harmonic mean of 10.0.", "The remaining notes are on the crystal's structure and ground state.", "Started from a learned potential's guess instead, DFT relaxes the crystal into another form, with space group Cmmm and 18.55 Å³ per atom, which is 4 meV per atom lower."]}, "run_times": {"this_property": ["r²SCAN single point with band energies, 4 runs (5 atoms, 480 k-points): from 17 s (bands at 150 k-points) to 29 s (bands at 360 k-points) on 4 vCPUs (Intel Xeon), summing to 1.7 min.", "r²SCAN single point with band energies (5 atoms, 480 k-points, bands at 963 k-points): 14 s on 16 vCPUs (Intel Xeon).", "BoltzTraP2, band interpolation and Boltzmann transport, 3 runs (5 atoms, 4 bands): from 16 s (150 irreducible k-points) to 20 s (963 irreducible k-points) on 4 vCPUs (AMD EPYC), summing to 53 s.", "Together these used 14 vCPU-minutes."]}}